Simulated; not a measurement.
{"formula": "NiFe2(PO4)2", "space_group": "P2_1/c", "property": "lattice thermal conductivity", "of": {"temperature_K": 300}, "method": {"name": "the phonons' Boltzmann equation with three-phonon, four-phonon and isotope scattering but none by spins, and wave-like tunnelling between branches, on forces from r²SCAN+U", "program": "The DFT code, phono3py 4.13 and FourPhonon 1.3, with our own scripts for the force constants", "known_error": "In our test of r²SCAN near 300 K on 44 crystals that are bonded in three dimensions, it lay typically 13% above single crystals' measured values and 50% above polycrystals', and one in ten was off by a factor of 2. None of those was a metal or a magnet, or held hydrogen."}, "notes": ["The crystal is taken as perfectly ordered, and any mixing of its elements on one kind of site, as in a solid solution, would usually lower the conductivity, and greatly if their masses differ widely.", "The conductivity is a mean over directions, for the perfect lattice as it is at 0 K, whether or not that survives to this temperature.", "The force constants were fitted to the forces in 70 randomly displaced supercells, with Born charges found by perturbation theory with PBEsol+U, on the crystal as relaxed in that, with a U of 3.5 eV on Fe and 6.2 eV on Ni.", "The strongest bonds set the cubic forces' share, which says little of a loosely held atom.", "The carriers' medians are weighted by the heat that each mode carries, and that of the free path needn't be the product of the other two. These medians follow whichever modes still carry the heat, so more scattering can raise them.", "Branches are counted from the lowest at each wavevector.", "The phonons' mesh has 189 wavevectors, and a listed mode's share of the heat is that of all its equivalent wavevectors together. The modes nearest Γ also stand for the longer waves that the mesh misses, so their shares, and those of the lowest frequencies, depend on the mesh.", "Tunnelling between branches is in the conductivity, and is left out of the shares of the heat and of the medians.", "An element's sites are numbered in the order in which the structure lists them.", "The heat capacity and the diffusivity too are the vibrations' alone.", "Wavevectors q are in the reciprocal axes of the conventional cell.", "The remaining notes are on the crystal's structure and ground state.", "In our tests on oxides, the gap in r²SCAN with a U missed measured ones by 0.5 eV on average, and was about as often too wide as too narrow.", "r²SCAN+U can choose the wrong magnetic order, or give one to a crystal that really has none."], "caution": "The crystal's structure or ground state is in some doubt; see the notes after the results.", "values": {"conductivity_W_per_m_K": 6.2, "conductivity_by_axis_W_per_m_K": {"a": 5.7, "b": 7.6, "c": 5.3}, "principal_conductivities_W_per_m_K": [4.5, 6.5, 7.6], "isotopically_pure_conductivity_W_per_m_K": 6.2, "conductivity_in_100_nm_grains_W_per_m_K": 4.3, "conductivity_by_axis_within_one_100_nm_grain_W_per_m_K": {"a": 3.8, "b": 5.3, "c": 3.7}, "frequency_below_which_heat_is_carried_in_100_nm_grains_cm-1": {"50%": 82, "90%": 182}, "percent_of_heat_by_the_lowest_three_branches_in_100_nm_grains": 62, "lattice_thermal_diffusivity_mm2_per_s": 2.5, "isochoric_heat_capacity_MJ_per_m3_K": 2.47, "heat_carriers": {"median_free_path_nm": 36, "median_speed_km_per_s": 3.1, "median_lifetime_ps": 9.7, "percent_of_heat_capacity_that_carries_half_the_heat": 0.93}, "frequency_below_which_heat_is_carried_cm-1": {"50%": 67, "90%": 154}, "percent_of_heat_by_frequency_cm-1": {"0 to 25": 7, "25 to 50": 22, "50 to 75": 29, "75 to 100": 16, "100 to 125": 11, "125 to 150": 5, "150 to 175": 3, "175 to 200": 2, "200 to 225": 1, "over 225": 4}, "percent_of_heat_by_branch": {"1": 28, "2": 26, "3": 18, "4": 7, "5": 4, "6": 2, "7 to 78": 15}, "modes_that_carry_the_most_heat": [{"branch": 3, "at": "q = (0, 1/9, 0)", "equivalent_wavevectors": 2, "frequency_cm-1": 54, "speed_km_per_s": 6.5, "lifetime_ps": 31, "percent_of_heat": 5.2}, {"branch": 2, "at": "q = (1/7, 1/9, 0)", "equivalent_wavevectors": 4, "frequency_cm-1": 44, "speed_km_per_s": 3.8, "lifetime_ps": 30, "percent_of_heat": 3.1}, {"branch": 2, "at": "q = (0, 1/9, 1/3)", "equivalent_wavevectors": 4, "frequency_cm-1": 46, "speed_km_per_s": 3.5, "lifetime_ps": 28, "percent_of_heat": 3.1}, {"branch": 1, "at": "q = (1/7, 0, 0)", "equivalent_wavevectors": 2, "frequency_cm-1": 23, "speed_km_per_s": 3.0, "lifetime_ps": 85, "percent_of_heat": 3.0}, {"branch": 3, "at": "q = (1/7, 0, 0)", "equivalent_wavevectors": 2, "frequency_cm-1": 52, "speed_km_per_s": 6.5, "lifetime_ps": 17, "percent_of_heat": 2.9}, {"branch": 1, "at": "q = (0, 0, 1/3)", "equivalent_wavevectors": 2, "frequency_cm-1": 34, "speed_km_per_s": 3.2, "lifetime_ps": 36, "percent_of_heat": 2.3}, {"branch": 3, "at": "q = (1/7, 1/9, 0)", "equivalent_wavevectors": 4, "frequency_cm-1": 69, "speed_km_per_s": 5.7, "lifetime_ps": 9.3, "percent_of_heat": 2.1}, {"branch": 2, "at": "q = (1/7, 0, 0)", "equivalent_wavevectors": 2, "frequency_cm-1": 25, "speed_km_per_s": 3.3, "lifetime_ps": 47, "percent_of_heat": 2.0}], "heat_capacity_weighted_anharmonic_linewidth_percent_of_frequency": 1.8, "cubic_forces_at_classical_thermal_displacements_percent_of_harmonic": 13, "four_phonon_percent_of_heat_carrying_phonons_scattering": 6, "tunnelling_percent_of_conductivity": 6}, "structure": {"cell": {"a": 6.035, "b": 4.713, "c": 10.406, "beta": 90.81}, "sites": [["Ni", "2a", 0, 0, 0], ["Fe", "4e", 0.2637, 0.0241, 0.718], ["P", "4e", 0.2375, 0.5746, 0.9027], ["O", "4e", 0.0272, 0.7264, 0.8413], ["O", "4e", 0.2202, 0.2485, 0.399], ["O", "4e", 0.2442, 0.6949, 0.0402], ["O", "4e", 0.4289, 0.6829, 0.8204]], "relaxed_in": "r²SCAN+U (U = 2.4 eV on Ni and 2.5 eV on Fe)", "starting_structure": "a calculated one from the Materials Project"}, "ground_state": {"method": "r²SCAN+U", "program": "dft", "energy_above_hull_meV_per_atom": 0, "magnetic_order": "ferrimagnetic", "kind_of_order_is_decided_in_this_method": false}, "notes_on_the_results": {"notes": ["The direction of the lowest principal value lies 39° from the normal to a and b.", "The forces are those of the ferrimagnetic state that was calculated, at 0 K. Its spins or orbitals then have less symmetry than the crystal, so the fit averages the force constants over their domains, and misses the harmonic forces by 0.4%. Heat that the spins carry is left out, and so is their scattering of phonons. That scattering would lower the lattice's part, above all where the spins are disordered. In our test at 300 K, MnF₂, MnO and MnTe, and NiO and Fe₂O₃ with a U, came out at 0.7 to 1.4 times their measured conductivities, but Cr₂O₃ at 3.4 times.", "The conductivity would be 6% higher without four-phonon scattering, and unchanged in the relaxation-time approximation.", "Our own correction for the longest sound waves, which phono3py's mesh samples poorly, gives 15% of the conductivity.", "The grains' walls are taken to scatter every phonon. The conductivity in grains includes 0.37 W/(m K) of tunnelling, which was calculated again with the walls' scattering added to the modes' widths. The values by axis within one grain include tunnelling.", "Tunnelling isn't calculated again for the mean values without four-phonon scattering and with one isotope of each element, but is held at 0.36 W/(m K).", "By the fitted force constants, the lowest optical mode at Γ is 84 cm⁻¹, moving the atoms mostly along a, with 37% of its kinetic energy on O (10% on O1), 25% on Ni, 21% on P and 17% on Fe; and the lowest mode of the waves that double the cell, at q = (0, 0, 1/2), is 50 cm⁻¹, moving the atoms mostly along a, with 34% of its kinetic energy on O, 31% on Fe, 17% on P and 17% on Ni. A mode can be low because its atoms are heavy, so these shares needn't show which atom is held most loosely.", "A separate calculation of its harmonic spectrum, by frozen waves, found no imaginary mode at its own wavevectors.", "The remaining notes are on the crystal's structure and ground state.", "The magnetic order is undecided, since the lowest states are too close to rank with confidence."]}, "run_times": {"this_property": ["Drawing of randomly displaced supercells: 2 s on 4 vCPUs (AMD EPYC).", "r²SCAN+U single point, 74 runs (spin-polarised): from 32 s (104 atoms, 2 k-points) to 2.6 min (130 atoms, 4 k-points) on 16 vCPUs (AMD EPYC), summing to 90 min.", "PBEsol+U single point, 2 runs (26 atoms, 36 k-points, spin-polarised): 41 to 53 s each on 4 vCPUs (AMD EPYC).", "PBEsol+U single point (26 atoms, 120 k-points, spin-polarised): 34 s on 16 vCPUs (AMD EPYC).", "PBEsol+U search for the lowest filling of the orbitals (26 atoms, 8 k-points, spin-polarised, light settings): 47 s on 4 vCPUs (AMD EPYC).", "PBEsol+U relaxation (26 atoms, 36 k-points, spin-polarised, 5 steps): 32 s on 16 vCPUs (AMD EPYC).", "PBEsol+U single point with band energies, 2 runs (26 atoms, 120 k-points, spin-polarised): 46 s (bands at 50 k-points) and 55 s (bands at 93 k-points) on 16 vCPUs (AMD EPYC).", "PBEsol+U DFPT permittivity and Born charges with their ground state (26 atoms, 48 k-points, 192-point k-mesh for the field's response in a reduced basis, spin-polarised): 5.7 min on 16 vCPUs (AMD EPYC).", "phono3py and FourPhonon, phonon Boltzmann transport with three-phonon scattering and randomly sampled four-phonon processes, after a fit of force constants to given forces (26 atoms, 189 three-phonon q-points): 6.2 min on 16 vCPUs (AMD EPYC).", "Together these used 28 vCPU-hours."]}}